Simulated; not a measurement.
{"formula": "LaCuAuSn2", "space_group": "P4/nmm", "property": "orbital make-up of the electronic states", "method": {"name": "r²SCAN, with Löwdin's projections of the states", "program": "our DFT code", "known_error": "In our tests on 61 crystals, our DFT code and VASP agreed within 0.05 eV on a centre and 1 point on a share nine times in ten, but another choice of orbitals often changes a share by 10 to 60% of itself, and typically moves a centre by 0.1 eV, or by 0.3 for an early metal's d and 0.7 for a metal's p."}, "notes": ["Our DFT code projects the states on free atoms' orbitals, made orthogonal by Löwdin's method, and our own script averages over energy, so counts and shares are approximate.", "A shell's centre is the mean energy of the middle 80% of its filled states, over all its element's atoms, and its marks are the means around their 10% and 90% points. Its count includes its share of the bonds, so a formally empty shell has one too.", "Energies are from the Fermi level, and states are counted down to −12 eV, or −17 for La 5d, Sn 5s and Sn 5p. A shell may have gaps between its marks, so its centre is a mean and needn't be a level. Weight in a distant band can pull a mark far out, and the centre too.", "Densities of states are of both spins, and are converged to about 5%, except beside narrow peaks and in dips. Those at the Fermi level are averaged over about 0.1 eV, so beside a steep edge they take in its tail.", "The rest of the states lies in shells that aren't named, such as most elements' outer s, or in no orbital, as between the atoms. Most metals' empty p shells aren't projected on, so their neighbours' counts and shares take in part of that weight.", "The d shell of La is wide enough to take in part of the neighbours' states, so its weight in the filled states and at the Fermi level can be too high.", "The f shell of La is empty in the free atom, so its count is mixed in from other states, and its weight in the filled states and at the Fermi level depends much on the projection.", "These states are calculated without spin–orbit coupling, which would split Au 5d and Sn 5p."], "values": {"filled_shells": {"La 5d": {"electrons_per_atom": 2.2, "centre_eV": -2.39, "lower_mark_eV": -7.2, "upper_mark_eV": -0.4}, "La 4f": {"electrons_per_atom": 0.2, "centre_eV": -1.6, "lower_mark_eV": -5.1, "upper_mark_eV": -0.2}, "Cu 3d": {"electrons_per_atom": 9.7, "centre_eV": -3.55, "lower_mark_eV": -4.2, "upper_mark_eV": -2.7}, "Au 5d": {"electrons_per_atom": 9.6, "centre_eV": -4.95, "lower_mark_eV": -6.0, "upper_mark_eV": -3.5}, "Sn 5s": {"electrons_per_atom": 1.5, "centre_eV": -7.68, "lower_mark_eV": -9.7, "upper_mark_eV": -2.5}, "Sn 5p": {"electrons_per_atom": 3.0, "centre_eV": -3.07, "lower_mark_eV": -6.4, "upper_mark_eV": -0.7}}, "states_at_the_fermi_level_per_eV_per_atom": 0.37, "mean_states_per_eV_per_atom_in_ranges_from_the_fermi_level": {"−1.5 to 0 eV": 0.47, "−0.3 to 0 eV": 0.37, "0 to 0.3 eV": 0.39, "0 to 1.5 eV": 0.38}, "shares_at_the_fermi_level_percent": {"Sn 5p": 39, "La 5d": 30, "La 4f": 6, "Au 5d": 6, "Cu 3d": 5, "Sn 5s": 5, "the rest": 8}, "states_at_the_fermi_level_per_eV_per_atom_of_its_element": {"La 5d": 0.55, "La 4f": 0.12, "Cu 3d": 0.095, "Au 5d": 0.11, "Sn 5s": 0.043, "Sn 5p": 0.37}}, "structure": {"origin_choice": 2, "cell": {"a": 4.622, "c": 10.665}, "sites": [["La", "2c", 0.25, 0.25, 0.2493], ["Cu", "2c", 0.25, 0.25, 0.622], ["Au", "2a", 0.75, 0.25, 0], ["Sn", "2b", 0.75, 0.25, 0.5], ["Sn", "2c", 0.25, 0.25, 0.8584]], "relaxed_in": "r²SCAN", "starting_structure": "a calculated one from the Open Quantum Materials Database"}, "ground_state": {"method": "r²SCAN", "program": "our DFT code", "energy_above_hull_meV_per_atom": 0, "magnetic_order": "none"}, "notes_on_the_results": {"notes": ["Within 1.5 eV of the Fermi level the density of states, per eV and atom and averaged over about 0.1 eV, is highest (1.06) at the upper end of that range. Within 1.5 eV of the Fermi level it is lowest (0.24) at +0.50 eV."]}, "run_times": {"this_property": ["Our DFT code, r²SCAN single point with density of states (10 atoms, 256 k-points, 1,372-point k-mesh for the density of states): 28 s on 16 vCPUs (AMD EPYC)."]}}